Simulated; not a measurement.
{"what": "The least recoil energy that knocks GeHO off a surface, as in sputtering and in the ion step of plasma atomic layer etching", "surface": "Si₀.₅Ge₀.₅(100)-(2×1), with one H on each dimer atom, then modified (added O: 8 in the cell, or 6.5 per nm²)", "kick": "It's given to the group GeHO, led by its Ge, with ligands that it shared with its neighbours, along the outward normal. All its atoms get the same velocity, whereas a real collision usually hits one. Of a recoil of the Ge alone, only 81% would be the motion of the group as a whole, so its threshold could be quite different.", "series": "Other records change the material, its ending, the modifier, its coverage, the kicked atoms or the angle.", "method": "Born–Oppenheimer molecular dynamics in plane-wave PAW DFT, with r²SCAN in VASP, a cutoff of 400 eV and no dipole correction. It has a shifted 2×2 mesh, Gaussian smearing of 0.08 eV, whose free energy it follows, and the PAW files Ge, H, O and Si.", "search": "The kicked atoms are given one common velocity, and the rest start still, at 0 K. Velocity Verlet moves them on VASP's forces, with no thermostat and a time step that keeps each move under about 0.1 Å. As bonds stretch, the electrons are solved again from spin-polarised starts, and a lower state is taken. A trial near the threshold then goes back to about where that state became the lower. The energy that it still gains is added to the outward motion of the kicked atoms and their ligands. A trial ends once the leading atom has turned back, or has come clear, with whatever it carries, by 2.5 Å more than the covalent radii's sum and at least 4 Å, or by 0.8 Å less once it's over the whole slab and pulled by under 0.2 eV/Å. One that does neither in 1.6 ps or 700 steps, or that nears the slab's next image, counts as not leaving. One that is clear counts as leaving if it has energy to spare. That is its kinetic energy along the normal, less the binding that remains and the numerical drift of the total energy, of which a hot molecule, or one with atoms that weren't kicked, is charged only its rise's share. The binding comes from the slab and the fragment calculated apart, each neutral and as it stands. Kicks are tried until one that takes it off and one that doesn't lie within 6%. That assumes that a stronger kick never does less, which can fail where the atom runs into others or can take them with it. Where that seemed likely, a weaker kick was tried too.", "limits": "This is one site and one direction, and counts only the first flight. What leaves is taken to be neutral, and the electrons stay in their lowest state that was found. Their total spin is free to change, which a real flight may be too quick for, and would then cost more. There are no vibrations, which would spread the threshold, and no spin–orbit coupling, which would lower it for a heavy open-shell atom. It isn't the ion energy at which sputtering begins, since an ion passes on only part of its energy, and that has to be turned outwards.", "check_against_measurements": "Three thresholds in r²SCAN were checked against electron-beam damage. A threshold's largest part is the energy to free an atom, which was checked by 24 elements' cohesive energies, without zero-point or spin–orbit terms. In r²SCAN those are a mean of 0.36 eV (6%) off, and the differences between elements 0.51 eV (25%), of which 94% have the right sign. The three thresholds meet the marks that were set beforehand, and those differences miss theirs, of 20%. Neither check has a surface of this sort, so it's unchecked.", "slab": "Ge₂₈H₂₄O₈Si₂₈, over 122 Å². The slab was cut from the bulk crystal, with 7 atomic layers and an H-capped back. The lowest 2 layers and their H are held. Of the surface before its modification: The alloy is one random arrangement, with each layer half Ge and every dimer Si–Ge, whereas Ge gathers at a real face. The modified layer is the lowest, in r²SCAN+rVV10 in our DFT code, of those that learned potentials proposed after 5,701 trial structures. A plasma leaves a layer that is less ordered, and often thicker. Its lattice is r²SCAN+rVV10's, from our DFT code. Its free atoms were relaxed in r²SCAN in VASP, to a largest force of 0.03 eV/Å.", "threshold_in_r²SCAN": {"eV": 13.8, "between_eV": [13.58, 14.33], "found": "where the spare energy vanishes, by interpolation", "the_Ge_leaves_just_above_it_as": "GeH", "note": "After a kick of 13.58 eV, GeH comes clear, but too slowly along the normal to get away. It then still has 1.6 eV of sideways motion, and wasn't followed further, so it might bounce off, and a kick under this threshold remove it in the end."}, "the_kicked_atoms": {"about": "In r²SCAN, before the kick. Bonds are judged by distance, up to 1.25 times the covalent radii's sum, but none is counted between a compound's cations, and only one for an H on a non-metal. Bader's charges scatter by about 0.1 e between like atoms, and divide a bond between the host's own atoms unreliably.", "kicked_mass_Da": 89.6, "depth_of_the_Ge_under_the_highest_atom_Å": 2.27, "bonds_to_the_rest_Å": {"Ge–Si": [2.4], "Ge–Ge": [2.38], "O–Si": [1.61]}, "bonds_within_the_group_Å": {"Ge–H": [1.54], "Ge–O": [1.82]}, "Bader_charges_e": {"the_kicked_Ge": 0.76, "the_whole_group": -0.96, "mean_of_the_atoms_that_hold_it": {"Ge": -0.16, "Si": 1.99}}, "the_slab's_gap_on_these_k_points_eV": 1.89}, "frozen_removal_energy": {"about": "The energy to take the kicked atoms far away with every atom frozen, theirs and the slab's, as single points on the r²SCAN structure. The slab and the free atoms are each neutral, and each the lowest that a few starting spins led to. The other methods start from r²SCAN's electronic states, and only rVV10 has long-range dispersion. Nothing relaxes, so it's more than a desorption energy.", "eV": {"r²SCAN": 8.43, "r²SCAN+rVV10": 8.66, "PBEsol": 8.29, "RPBE": 7.08, "HSE06": 8.55}, "the_methods": "agree that it costs energy", "spread_eV": 1.58, "spread_%_of_r²SCAN's": 18.7, "moments_in_r²SCAN_μB": {"free GeHO": 1, "the slab that is left": 1.0}}, "trials_in_r²SCAN": [{"kick_eV": 12.1, "outcome": "the Ge turned back", "after_fs": 250, "steps_calculated": 190, "highest_rise_of_the_group's_centre_Å": 5.54, "gained_by_changes_of_spin_state_eV": 0.05, "drift_of_the_total_energy_%_of_the_kick": 1.1}, {"kick_eV": 13.58, "outcome": "GeH comes clear, but would fall back", "kicked_atoms_that_the_Ge_left_behind": ["O"], "after_fs": 280, "steps_calculated": 200, "highest_rise_of_the_group's_centre_Å": 7.44, "kinetic_energy_along_the_normal_eV": 0.21, "binding_that_remains_eV": 0.28, "spare_eV": -0.13, "gained_by_changes_of_spin_state_eV": 0.01, "drift_of_the_total_energy_%_of_the_kick": 1.2}, {"kick_eV": 14.33, "outcome": "GeH leaves", "kicked_atoms_that_the_Ge_left_behind": ["O"], "after_fs": 236, "steps_calculated": 171, "highest_rise_of_the_group's_centre_Å": 7.52, "kinetic_energy_along_the_normal_eV": 0.77, "binding_that_remains_eV": 0.29, "spare_eV": 0.41, "gained_by_changes_of_spin_state_eV": 0.02, "drift_of_the_total_energy_%_of_the_kick": 0.9}, {"kick_eV": 15.12, "outcome": "GeH leaves", "kicked_atoms_that_the_Ge_left_behind": ["O"], "after_fs": 204, "steps_calculated": 153, "highest_rise_of_the_group's_centre_Å": 7.41, "kinetic_energy_along_the_normal_eV": 1.42, "binding_that_remains_eV": 0.26, "spare_eV": 1.09, "gained_by_changes_of_spin_state_eV": 0.04, "drift_of_the_total_energy_%_of_the_kick": 0.9}], "the_slowest_flight_that_left": {"about": "In r²SCAN, after the kick of 14.33 eV. The rise, the kinetic energy and the pull are along the normal, for the centre of mass of the kicked atoms with any ligands that hung on them, less any that have broken away. Their moment is that within the PAW spheres, which hold only part of it.", "columns": ["fs", "rise_Å", "kinetic_energy_eV", "the_cell's_potential_energy_eV", "pull_back_eV_per_Å", "moment_μB"], "rows": [[10.3, 0.56, 12.96, 1.31, 4.36, 0.0], [19.3, 1.02, 10.64, 3.11, 5.51, 0.0], [30.75, 1.53, 8.25, 4.34, 3.39, 0.0], [42.36, 2.0, 7.31, 4.46, 0.67, 0.0], [56.37, 2.55, 6.98, 4.49, 0.92, 0.0], [68.37, 3.01, 6.58, 4.78, 0.6, 0.0], [81.87, 3.51, 6.41, 5.35, 0.57, 0.0], [95.4, 4.0, 5.63, 5.43, 2.65, 0.0], [111.9, 4.53, 3.93, 6.43, 3.47, 0.0], [131.4, 5.03, 2.22, 7.99, 3.18, 0.12], [156.9, 5.52, 1.39, 9.0, 1.79, 0.18], [191.4, 6.01, 0.84, 9.65, 0.43, 0.26], [209.4, 7.12, 0.88, 9.89, 0.38, 0.28], [210.9, 7.15, 0.87, 9.91, 0.36, 0.28], [236.4, 7.52, 0.77, 9.32, 0.19, 0.31]], "hardest_pull_eV_per_Å": 5.51, "at_a_rise_of_Å": 1.09, "as_GeH_comes_clear": {"angle_from_the_normal_deg": 57, "kinetic_energy_of_its_sideways_motion_eV": 1.78, "kinetic_energy_of_its_rotation_and_vibration_eV": 0.01, "kinetic_energy_of_the_slab_eV": 2.57, "largest_move_of_an_atom_of_the_slab_Å": 2.52}}, "tests_of_the_method": {"The frozen removal energy in r²SCAN on a Γ-centred 3×3 mesh": {"eV": 8.43, "difference_eV": 0.0, "difference_%": 0.0}}, "structure": {"about": "In Å, with atoms counted from 0.", "cell": [[11.067, 0.0, 0.0], [0.0, 11.067, 0.0], [0.0, 0.0, 25.5]], "symbols": ["Si", "Si", "Ge", "Si", "Ge", "Si", "Ge", "Ge", "Ge", "Si", "Ge", "Si", "Si", "Si", "Ge", "Ge", "H", "H", "H", "H", "H", "H", "H", "H", "H", "H", "H", "H", "H", "H", "H", "H", "Si", "Ge", "Ge", "Si", "Ge", "Si", "Si", "Ge", "Si", "Ge", "Si", "Ge", "Si", "Ge", "Ge", "Si", "Ge", "Si", "Si", "Ge", "Si", "Ge", "Ge", "Si", "Ge", "Si", "Si", "Ge", "Ge", "Ge", "Si", "Si", "Si", "Ge", "Si", "Ge", "Si", "Ge", "Si", "Ge", "H", "H", "H", "H", "H", "H", "H", "O", "O", "O", "O", "O", "O", "H", "O", "O"], "positions": [[8.3, 5.533, 2.959], [0.0, 8.3, 2.959], [8.3, 0.0, 2.959], [0.0, 2.767, 2.959], [2.767, 5.533, 2.959], [5.533, 8.3, 2.959], [2.767, 0.0, 2.959], [5.533, 2.767, 2.959], [9.683, 4.15, 4.343], [1.383, 6.917, 4.343], [9.683, 9.683, 4.343], [1.383, 1.383, 4.343], [4.15, 4.15, 4.343], [6.917, 6.917, 4.343], [4.15, 9.683, 4.343], [6.917, 1.383, 4.343], [7.483, 4.721, 2.046], [9.133, 6.326, 2.044], [0.831, 9.102, 2.049], [10.237, 7.505, 2.044], [7.467, 10.225, 2.018], [9.121, 0.841, 2.006], [10.257, 1.954, 2.036], [0.807, 3.582, 2.037], [3.584, 6.371, 2.0], [1.93, 4.685, 2.029], [6.342, 9.119, 2.042], [4.724, 7.488, 2.036], [1.928, 10.234, 2.017], [3.598, 0.842, 2.015], [6.372, 3.599, 2.017], [4.704, 1.916, 2.021], [0.045, 5.548, 5.678], [2.742, 8.293, 5.763], [11.079, 0.037, 5.792], [2.777, 2.77, 5.641], [5.529, 5.528, 5.72], [8.249, 8.297, 5.685], [5.504, 11.057, 5.727], [8.359, 2.723, 5.835], [1.525, 4.233, 6.972], [4.133, 6.899, 7.221], [1.407, 9.709, 7.139], [4.074, 1.343, 7.09], [6.913, 4.151, 7.071], [9.667, 6.925, 7.013], [6.757, 9.558, 7.119], [9.525, 1.127, 7.272], [2.714, 5.48, 8.588], [5.492, 8.228, 8.633], [2.825, 10.936, 8.558], [5.509, 2.784, 8.406], [8.203, 5.605, 8.345], [11.022, 8.366, 8.44], [8.106, 10.876, 8.606], [-0.164, 2.9, 9.288], [4.228, 4.13, 9.961], [6.95, 6.865, 9.839], [4.073, 9.529, 9.967], [6.886, 1.499, 9.92], [9.397, 4.466, 10.007], [1.152, 6.837, 9.9], [9.614, 9.58, 9.936], [1.776, 1.539, 11.079], [5.982, 5.191, 11.118], [8.657, 7.831, 11.189], [5.426, 0.765, 11.591], [7.644, 3.427, 11.245], [10.39, 6.152, 11.28], [2.587, 8.164, 11.261], [0.389, 10.323, 12.321], [3.774, 2.508, 11.715], [8.151, 8.273, 12.576], [8.049, 3.047, 12.684], [10.788, 5.734, 12.649], [-0.438, 10.24, 13.528], [3.691, 3.214, 13.078], [3.387, 7.382, 12.324], [5.571, 5.649, 12.474], [1.969, 11.755, 9.701], [1.229, 0.651, 12.317], [0.674, 2.658, 10.655], [10.509, 10.461, 10.991], [0.705, 3.248, 7.979], [4.771, 10.374, 11.201], [6.097, 0.603, 12.904], [1.392, 9.069, 12.297], [10.192, 12.626, 8.732]], "held_atoms": [0, 1, 2, 3, 4, 5, 6, 7, 8, 9, 10, 11, 12, 13, 14, 15, 16, 17, 18, 19, 20, 21, 22, 23, 24, 25, 26, 27, 28, 29, 30, 31], "kicked_atoms": [69, 77, 86], "direction_of_the_kick": [0, 0, 1], "moves_of_over_0.2_Å_by_the_end_of_the_trial_at_14.33_eV": {"Si 32": [0.03, -0.12, 0.23], "Si 40": [0.09, -0.13, 0.48], "Si 44": [0.11, -0.1, 0.17], "Ge 45": [0.08, 0.01, 0.23], "Ge 46": [0.21, 0.05, 0.23], "Ge 48": [0.13, 0.14, 0.13], "Si 49": [0.2, -0.2, 0.0], "Si 50": [-0.1, -0.18, -0.05], "Ge 51": [0.07, -0.17, 0.12], "Si 52": [0.21, -0.14, 0.25], "Ge 53": [0.12, 0.11, 0.3], "Ge 54": [0.34, -0.08, 0.46], "Si 55": [0.17, -0.18, 0.24], "Ge 56": [0.02, -0.16, 0.12], "Si 57": [0.13, -0.15, 0.18], "Si 58": [0.02, -0.25, -0.22], "Ge 59": [0.01, -0.17, 0.24], "Ge 60": [0.38, 0.06, 0.28], "Ge 61": [0.74, 0.59, 0.21], "Si 62": [0.37, -0.26, 0.68], "Si 63": [-0.11, -0.5, 0.13], "Si 64": [0.08, -0.2, 0.09], "Ge 65": [0.11, -0.29, 0.36], "Si 66": [-0.25, -0.32, 0.07], "Ge 67": [0.16, -0.15, 0.12], "Si 68": [0.51, 0.04, 0.19], "Ge 69": [-2.71, 2.32, 7.53], "Si 70": [-0.14, 0.21, 1.04], "Ge 71": [-0.2, -0.26, -0.1], "H 72": [0.16, -0.36, 0.39], "H 73": [0.05, -0.15, 0.15], "H 74": [0.46, -0.08, 0.17], "H 75": [-0.54, 1.13, -0.01], "H 76": [-0.27, -0.35, -0.05], "H 77": [-4.56, 4.3, 6.46], "H 78": [0.13, -0.19, 0.11], "O 79": [-0.18, -0.44, 0.07], "O 80": [0.29, -0.33, 0.34], "O 81": [-0.32, -0.74, 0.22], "O 82": [0.44, -0.48, 0.76], "O 83": [0.69, -0.18, 0.77], "O 84": [-0.2, -0.32, -0.08], "H 85": [-0.37, -0.37, 0.11], "O 86": [-0.95, 0.52, 2.27], "O 87": [0.07, 0.36, -0.33]}}, "run_times": ["r²SCAN relaxation in VASP (88 atoms): 1,175 s on 32 vCPUs (AMD EPYC).", "single point in VASP (r²SCAN), 7 runs (85 to 88 atoms): 95 to 1,820 s each on 32 vCPUs (AMD EPYC, Intel Xeon).", "single points of a free atom or molecule in VASP, in several spin states (r²SCAN), 4 runs (2 to 3 atoms): 47 to 147 s each on 16 vCPUs (AMD EPYC, Intel Xeon).", "a leg of a r²SCAN trajectory in VASP, 24 runs (88 atoms): 923 to 5,667 s each on 32 vCPUs (AMD EPYC, Intel Xeon).", "single points in VASP (r²SCAN, r²SCAN+rVV10, PBEsol, RPBE), 2 runs (85 to 88 atoms): 159 to 396 s each on 32 vCPUs (AMD EPYC).", "single points of a free atom or molecule in VASP, in several spin states (r²SCAN, r²SCAN+rVV10, PBEsol, RPBE) (3 atoms): 210 s on 16 vCPUs (AMD EPYC).", "r²SCAN single point in VASP, with Bader's charges by critic2 (88 atoms): 111 s on 32 vCPUs (AMD EPYC).", "single points in VASP (r²SCAN, HSE06), 2 runs (85 to 88 atoms): 901 to 3,329 s each on 32 vCPUs (AMD EPYC, Intel Xeon).", "single points of a free atom or molecule in VASP, in several spin states (r²SCAN, HSE06) (3 atoms): 133 s on 16 vCPUs (AMD EPYC)."]}